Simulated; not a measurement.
{"formula": "La12Co5Ge", "space_group": "Immm", "property": "orbital make-up of the electronic states", "method": {"name": "r²SCAN, with Löwdin's projections of the states", "program": "our DFT code", "known_error": "In our tests on 61 crystals, our DFT code and VASP agreed within 0.05 eV on a centre and 1 point on a share nine times in ten, but another choice of orbitals often changes a share by 10 to 60% of itself, and typically moves a centre by 0.1 eV, or by 0.3 for an early metal's d and 0.7 for a metal's p."}, "notes": ["Our DFT code projects the states on free atoms' orbitals, made orthogonal by Löwdin's method, and our own script averages over energy, so counts and shares are approximate.", "A shell's centre is the mean energy of the middle 80% of its filled states, over all its element's atoms, and its marks are the means around their 10% and 90% points. Its count includes its share of the bonds, so a formally empty shell has one too.", "Energies are from the Fermi level, and states are counted down to −12 eV, or −17 for La 5d, Ge 4s and Ge 4p. A shell may have gaps between its marks, so its centre is a mean and needn't be a level. Weight in a distant band can pull a mark far out, and the centre too.", "Densities of states are of both spins, and are converged to about 5%, except beside narrow peaks and in dips. Those at the Fermi level are averaged over about 0.1 eV, so beside a steep edge they take in its tail.", "The rest of the states lies in shells that aren't named, such as most elements' outer s, or in no orbital, as between the atoms. Most metals' empty p shells aren't projected on, so their neighbours' counts and shares take in part of that weight.", "The d shell of La is wide enough to take in part of the neighbours' states, so its weight in the filled states and at the Fermi level can be too high.", "The f shell of La is empty in the free atom, so its count is mixed in from other states, and its weight in the filled states and at the Fermi level depends much on the projection.", "The remaining notes are on the crystal's structure and ground state.", "r²SCAN puts the magnetic metals Cr, Fe and Co too low in energy beside many of their compounds, so one that has been made can seem unstable, most of all where that element is among its competing phases.", "r²SCAN can give a metal moments that are too large, or that the real one lacks, and can choose the wrong order."], "caution": "The crystal's structure or ground state is in some doubt; see the notes after the results.", "values": {"filled_shells": {"La 5d": {"electrons_per_atom": 2.3, "centre_eV": -1.58, "lower_mark_eV": -2.9, "upper_mark_eV": -0.4}, "La 4f": {"electrons_per_atom": 0.2, "centre_eV": -1.29, "lower_mark_eV": -2.4, "upper_mark_eV": -0.3}, "Co 3d": {"electrons_per_atom": 7.9, "centre_eV": -1.73, "lower_mark_eV": -2.6, "upper_mark_eV": -0.9}, "Ge 4s": {"electrons_per_atom": 1.5, "centre_eV": -8.0, "lower_mark_eV": -8.0, "upper_mark_eV": -6.9}, "Ge 4p": {"electrons_per_atom": 3.0, "centre_eV": -1.83, "lower_mark_eV": -2.8, "upper_mark_eV": -0.7}}, "states_at_the_fermi_level_per_eV_per_atom": 0.66, "mean_states_per_eV_per_atom_in_ranges_from_the_fermi_level": {"−1.5 to 0 eV": 1.2, "−0.3 to 0 eV": 0.66, "0 to 0.3 eV": 0.78, "0 to 1.5 eV": 1.27}, "shares_at_the_fermi_level_percent": {"La 5d": 62, "Co 3d": 14, "La 4f": 6, "Ge 4p": 2, "the rest": 15}, "states_at_the_fermi_level_per_eV_per_atom_of_its_element": {"La 5d": 0.61, "La 4f": 0.064, "Co 3d": 0.34, "Ge 4s": 0.014, "Ge 4p": 0.27}}, "structure": {"cell": {"a": 9.502, "b": 10.053, "c": 10.357}, "sites": [["La", "8l", 0, 0.1893, 0.2151], ["La", "8m", 0.3141, 0, 0.3338], ["La", "8n", 0.3038, 0.1719, 0], ["Co", "2a", 0, 0, 0], ["Co", "4g", 0, 0.3062, 0], ["Co", "4j", 0.5, 0, 0.1461], ["Ge", "2c", 0.5, 0.5, 0]], "relaxed_in": "r²SCAN", "starting_structure": "a calculated one from the Alexandria database"}, "ground_state": {"method": "r²SCAN", "program": "our DFT code", "energy_above_hull_meV_per_atom": 67, "magnetic_order": "antiferromagnetic"}, "notes_on_the_results": {"notes": ["Within 1.5 eV of the Fermi level the density of states, per eV and atom and averaged over about 0.1 eV, is highest (2.17) at the lower end of that range. Within 1.5 eV of the Fermi level it is lowest (0.65) at −0.25 eV.", "The remaining notes are on the crystal's structure and ground state.", "The crystal's relaxation moved far from the starting structure."]}, "run_times": {"this_property": ["Our DFT code, r²SCAN single point with density of states (36 atoms, 4×4×4 k-mesh, 7×7×7 k-mesh for the density of states, spin-polarised): 14 min on 16 vCPUs (AMD EPYC)."]}}